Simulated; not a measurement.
{"formula": "CaCuBi", "space_group": "P6_3/mmc", "property": "electron–phonon coupling and superconductivity", "method": {"name": "An attempt at harmonic phonons and their coupling to the electrons by linear response in r²SCAN, without spin–orbit coupling, and then at the isotropic Eliashberg equations, with an assumed μ* of 0.13, the conventional value (arXiv:cond-mat/9604124), which we take at the phonons' root mean square energy", "program": "dft", "known_error": "In our tests, several metals that have been made had an imaginary phonon in PBEsol, and of the 48 that didn't, three had one in r²SCAN."}, "notes": ["Spin–orbit coupling is left out, which may matter with Bi.", "The second relaxation and the linear response have no dispersion forces."], "caution": "Some of these results are doubtful; see the notes after them.", "values": {"electron_phonon_coupling_lambda": null, "superconducting_temperature_K": null}, "structure": {"cell": {"a": 4.538, "c": 8.198}, "sites": [["Ca", "2a", 0, 0, 0], ["Cu", "2c", "1/3", "2/3", 0.25], ["Bi", "2d", "1/3", "2/3", 0.75]], "relaxed_in": "r²SCAN+rVV10", "starting_structure": "a calculated one from the Materials Project"}, "ground_state": {"method": "r²SCAN+rVV10", "program": "dft", "energy_above_hull_meV_per_atom": 53, "magnetic_order": "none"}, "notes_on_the_results": {"notes": ["No value is given. It is a semimetal or a poor metal, with a plasma energy of 0.5 eV in r²SCAN, whose few carriers depend too much on the functional and the mesh. There were 2 runs, in which the phonons' mesh, the k-points and the Fermi surface's mesh stood for supercells of the following widths. At 14, 27 and 82 Å, a calculated phonon was imaginary, at 1.0i meV. At 14, 41 and 82 Å, the plasma energy was too low, and λ was 0.046.", "The run's numbers follow all the same. They may be far off.", "The DFT code relaxed the crystal again in r²SCAN, where its volume is 1.9% larger. Linear response gave its harmonic phonons and their coupling to the electrons, on a mesh that stands for a supercell 14 Å wide. The electrons' smearing of 0.4 eV, with which the phonons were calculated, can hide a weak charge-density wave. For the sums over the Fermi surface, the phonons and their coupling were interpolated onto a much denser mesh.", "Coupling: λ = 0.05, with 0.03 states per eV per atom at r²SCAN's Fermi level. The phonons that couple have a logarithmic mean of 5.9 meV and a root mean square of 11.5 meV, so λ⟨ω²⟩ = 6 meV². That product goes inversely as the mass of the atoms that move, so it weighs light atoms most, and compares the strength of scattering only between crystals of like masses. The highest phonon is 26.4 meV.", "Phonons under 6.0 meV give half of λ. By wavevector, the 1% of the zone that couples most strongly gives half. The three lowest of the 18 branches give 61%. By the atoms that move, Ca gives 0.01, Cu gives 0.02 and Bi gives 0.02.", "Transition: the isotropic Eliashberg equations give none down to 0.1 K with an assumed repulsion of μ* = 0.13, or even 0.10.", "The coupling makes the electrons 1 + λ = 1.05 times as heavy, and with that their heat capacity over the temperature is γ = 0.24 mJ/(mol K²) per formula unit. The bands alone give a plasma energy of E = 0.5 eV and a Fermi speed of v = 0.29 × 10⁶ m/s, in the mean over directions. With no isotropic transition, no gap, penetration depth or coherence length is given.", "With an eighth of the points on the mesh for the Fermi surface, λ comes out 6% lower. The density of states on the mesh for the Fermi surface is 14% above the converged one, so λ is probably about as much too high. The figure that is given for the states at the Fermi level is the converged one, and not the mesh's. These numbers are from the run at 14, 41 and 82 Å. At q = (0.5, 0, 0) and q = (0.5, 0, 0.5) in the reciprocal axes of the cell that is given, where a distortion would double the primitive cell, the phonons are merely interpolated, so an instability there could be missed. Plainly interpolated, some phonons would be imaginary, and only their correction on a finer mesh of k-points makes them real, so λ is rougher than usual.", "The remaining notes are on the crystal's structure and ground state.", "The ground state's bands, in r²SCAN+rVV10, touch or overlap only slightly, and that functional can close a real gap.", "Spin–orbit coupling takes the ground state's density of states at the Fermi level from 0.03 to 0.06 per eV per atom."]}, "run_times": {"this_property": ["r²SCAN single point, 2 runs (6 atoms): 5 s (75 k-points) and 10 s (726 k-points) on 4 vCPUs (AMD EPYC).", "r²SCAN relaxation (6 atoms, 320 k-points, 5 steps): 11 s on 4 vCPUs (AMD EPYC).", "r²SCAN DFPT electron–phonon coupling with its ground state, Boltzmann resistivity and Eliashberg equations, completed despite an imaginary phonon (6 atoms, 144 k-points, 18-point q-mesh, 3,888-point fine k- and q-mesh): 16 min on 16 vCPUs (AMD EPYC).", "r²SCAN DFPT electron–phonon coupling with its ground state, Boltzmann resistivity and Eliashberg equations (6 atoms, 486 k-points, 18-point q-mesh, 3,888-point fine k- and q-mesh): 24 min on 60 vCPUs (AMD EPYC).", "Together these used 29 vCPU-hours."]}}